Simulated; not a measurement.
{"formula": "La8Zn2Si", "space_group": "C2/m", "property": "Bader charges", "method": {"name": "r²SCAN, with Bader's analysis of the density", "program": "our DFT code", "known_error": "In our tests on over 100 crystals, our DFT code's and VASP's mean charges of an element differed by 0.01 e in the median, and by about 0.3 e at most, in perchlorates, where our DFT code's match a calculation with all the electrons."}, "notes": ["Sites are numbered by element in the order of the structure's list, and are given only where an element's atoms differ by 0.05 e or more.", "A Bader charge is not an oxidation state: in a salt it's usually smaller, and in an alloy it also counts how the atoms share the space.", "Our own script averages the atoms' charges, and gives any maximum of the density on a bond between two like atoms of a non-metal or metalloid to those atoms.", "Electrons between the atoms, as in an electride, count as an atom's unless the density has a maximum there."], "structure": {"cell": {"a": 19.139, "b": 5.218, "c": 7.293, "beta": 112.1}, "sites": [["La", "4i", 0.0881, 0, 0.4603], ["La", "4i", 0.1681, 0, 0.9947], ["La", "4i", 0.3002, 0, 0.6685], ["La", "4i", 0.4853, 0, 0.2208], ["Zn", "4i", 0.332, 0, 0.2874], ["Si", "2a", 0, 0, 0]], "relaxed_in": "r²SCAN", "starting_structure": "a calculated one from the Alexandria database"}, "values": {"mean_charges_e": {"La": 0.67, "Zn": -1.65, "Si": -2.04}, "charges_of_unlike_sites_e": {"La1": 0.47, "La2": 0.86, "La3": 0.55, "La4": 0.79}, "mean_basin_volumes_Å3": {"La": 30.0, "Zn": 31.5, "Si": 34.7}}, "ground_state": {"method": "r²SCAN", "program": "our DFT code", "energy_above_hull_meV_per_atom": 50, "magnetic_order": "none"}, "run_times": {"this_property": ["Our DFT code, r²SCAN single point with Bader charges (11 atoms, 315 k-points): 24 s on 16 vCPUs (AMD EPYC)."]}}